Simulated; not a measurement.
{"formula": "Cs2InCrCl6", "space_group": "Fm-3m", "property": "relaxed structure and formation energy", "method": {"name": "r²SCAN+U+rVV10 (U = 1 eV on Cr)", "program": "dft", "known_error": "On oxides and halides with a U in our tests, it missed measured formation enthalpies by 0.03 eV per atom and volumes by 2% on average. Its competing phases and elements may have used any of our builds. Put on one zero, their energies agreed within 0.13 meV per atom in nine of ten, but about one magnetic run in fifty ended in another state."}, "notes": ["A learned potential took the relaxation's first steps, and DFT finished it. No distortion of lower symmetry was looked for, except any that an order of spins or orbitals brings, so the crystal may be unstable against one.", "The hull is built from a list of measured and predicted phases of these elements, in the same method. Most of those were relaxed by a learned potential and then loosely by DFT, which in a few left the potential's cell as it was.", "The energies of the metals with a U, and of O₂, F₂ and Cl₂, each have a shift that is fitted to measured formation enthalpies.", "The formation energy is relative to bcc Cs, fcc In, Cr's fitted energy and Cl₂'s fitted energy.", "Our list of phases has no other structure of this formula, so none was compared.", "Its gap is called direct or indirect in the zone of the magnetic cell, which is twice as large as the crystal's primitive cell and folds its bands.", "In our tests on five chlorides and bromides, the gap in r²SCAN with a U was up to 1.5 eV too narrow.", "r²SCAN+U+rVV10 can choose the wrong magnetic order, or give one to a crystal that really has none."], "structure": {"cell": {"a": 10.524}, "sites": [["Cs", "8c", 0.25, 0.25, 0.25], ["In", "4a", 0, 0, 0], ["Cr", "4b", 0.5, 0.5, 0.5], ["Cl", "24e", 0.2738, 0, 0]], "relaxed_in": "r²SCAN+U+rVV10 (U = 1 eV on Cr)", "before_relaxation": {"source": "a calculated one from the Alexandria database", "space_group": "Fm-3m", "cell": {"a": 10.754}, "sites": [["Cs", "8c", 0.25, 0.25, 0.25], ["In", "4a", 0, 0, 0], ["Cr", "4b", 0.5, 0.5, 0.5], ["Cl", "24e", 0.2776, 0, 0]]}}, "values": {"formation_energy_eV_per_atom": -1.744, "energy_above_hull_meV_per_atom": 28, "band_gap_eV": 1.08, "gap_is_direct": true, "least_direct_gap_eV": 1.08, "density_g_per_cm3": 3.68, "volume_Å3_per_atom": 29.14, "magnetic_order": "antiferromagnetic", "kind_of_order_is_decided_in_this_method": true, "net_moment_μB_per_formula_unit": 0.0, "dimensions_of_bonding": 3, "is_polar": false, "nearest_neighbours_Å": {"Cr–Cl": 2.38, "In–Cl": 2.88, "Cs–Cl": 3.73}, "neighbours": {"Cs": "12 Cl at 3.73 Å [CsCl₁₂ cuboctahedron]", "In": "6 Cl at 2.88 Å [InCl₆ octahedron]", "Cr": "6 Cl at 2.38 Å [CrCl₆ octahedron]", "Cl": "1 Cr at 2.38 Å, 1 In at 2.88 Å (Cr–Cl–In 180°) and 4 Cs at 3.73 Å"}, "lowest_mixture_of_other_formulas": [{"formula": "CsCrCl3", "space_group": "C2/c", "share_of_atoms": 0.5, "formation_energy_eV_per_atom": -1.8, "structure_is_from": "the Materials Project"}, {"formula": "Cs3In2Cl9", "space_group": "R-3c", "share_of_atoms": 0.467, "formation_energy_eV_per_atom": -1.87, "structure_is_from": "the Materials Project"}, {"formula": "In", "share_of_atoms": 0.033}], "energy_above_that_mixture_meV_per_atom": 28}, "notes_on_the_results": {"notes": ["Through its 6 Cl, In shares corners with 6 Cr. Through its 6 Cl, Cr shares corners with 6 In. That count leaves out Cs.", "Occupations of the d shells' natural orbitals, out of 1 for each spin, with U = 1 eV on Cr: Cr, majority 0.99 × 3, 0.44 × 2 and minority 0.23 × 2, 0.07 × 3."]}, "run_times": {"relaxation_and_ground_state": ["The learned potential PET-OMat, first guess at the structure, which DFT may not use (10 atoms): 10 s on 4 vCPUs (AMD EPYC).", "r²SCAN+U+rVV10 single point, 3 runs (10 atoms, spin-polarised): from 10 s (4×4×4 k-mesh, light settings) to 14 s (3×3×3 k-mesh) on 4 vCPUs (Intel Xeon), summing to 37 s.", "r²SCAN+U+rVV10 single point, 4 runs (20 atoms, spin-polarised): from 8 s to 15 s (both of those: 32 k-points, light settings) on 16 vCPUs (Intel Xeon), summing to 45 s.", "r²SCAN+U+rVV10 relaxation (10 atoms, 3×3×3 k-mesh, spin-polarised, 5 steps): 20 s on 4 vCPUs (Intel Xeon).", "r²SCAN+U+rVV10 relaxation, 2 runs (spin-polarised): 16 s (20 atoms, 25 k-points, 5 steps) and 17 s (10 atoms, 5×5×5 k-mesh, 4 steps) on 16 vCPUs.", "r²SCAN+U+rVV10 single point (10 atoms, 3×3×3 k-mesh, light settings): 13 s on 4 vCPUs (Intel Xeon).", "r²SCAN+U+rVV10 single point with band energies, 2 runs (20 atoms, 64 k-points, spin-polarised): 22 s (bands at 26 k-points) and 29 s (bands at 19 k-points) on 16 vCPUs (Intel Xeon).", "Together these used 40 vCPU-minutes."]}}